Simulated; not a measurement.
{"formula": "LuCoC2", "space_group": "Amm2", "property": "the elastic constants, and the bulk, shear and Young's moduli, in a hybrid", "method": {"name": "small strains in a hybrid, starting from the crystal as relaxed in r²SCANh", "program": "dft", "run_in": "r²SCANh", "as_run": ["The DFT code strained the relaxed crystal in r²SCANh. Its stresses are corrected for a coarse k-mesh by runs of r²SCAN. r²SCAN has next to no gap there, so a second coarse mesh checks that correction. With unscreened exchange a metal's shear constants may be further off."], "by_quantity": ["bulk modulus: r²SCANh, Hill's mean"], "in_general": "The crystal is strained slightly along each independent direction, in the hybrid that relaxed it and its own magnetic order. Each cell's atoms are relaxed on a coarse k-mesh, and r²SCAN's change of stress on a fine one corrects for that, except in a magnetic or correlated insulator, or where a strain nearly closes r²SCAN's gap. The moduli are Hill's means at 0 K. The DFT code relaxes the crystal and each strained cell's atoms, and gives the stresses. Our own scripts combine them and fit the constants.", "caveats": ["Those differ slightly, which adds to the error of any difference between the runs, and can by itself fail a check."]}, "caution": "Some of these results are doubtful; see the notes after them.", "structure": {"cell": {"a": 3.423, "b": 4.426, "c": 5.929}, "sites": [["Lu", "2a", 0, 0, 0], ["Co", "2b", 0.5, 0, 0.3838], ["C", "4e", 0.5, 0.1547, 0.6901]], "relaxed_in": "r²SCANh", "starting_structure": "a calculated one from the Materials Project"}, "values": {"bulk_modulus_in_GPa": 193, "shear_modulus_in_GPa": 110, "Young's_modulus_in_GPa": 277}, "notes_on_the_results": {"notes": ["The DFT code strained the relaxed crystal in r²SCANh. Its stresses are corrected for a coarse k-mesh by runs of r²SCAN. r²SCAN has next to no gap there, so a second coarse mesh checks that correction. With unscreened exchange a metal's shear constants may be further off.", "Elastic constants in GPa (atoms relaxed under strains of about 2%, x along a and y in the plane of a and b): C₁₁ = 250, C₁₂ = 83.8, C₁₃ = 95.2, C₂₂ = 452, C₂₃ = 204, C₃₃ = 371, C₄₄ = 159, C₅₅ = 86.6, C₆₆ = 94.0.", "A polycrystal, by Hill's mean: bulk modulus 193 GPa, shear modulus 110 GPa, Young's modulus 277 GPa, Poisson's ratio 0.26.", "With 756 k-points on the coarse mesh in place of 729, the bulk and shear moduli are 193 and 110 GPa, and single strains' stiffnesses move by up to 1%.", "Held at r²SCANh's lattice and not its own, and with its atoms relaxed, r²SCAN gives a bulk modulus of 192 GPa and a shear modulus of 109 GPa."], "on_the_method": {"caveats": ["With 756 k-points on the coarse mesh in place of 729, the bulk and shear moduli are 193 and 110 GPa, and single strains' stiffnesses move by up to 1%."]}}, "run_times": {"this_calculation": ["r²SCAN relaxation in a fixed cell for the elastic constants, 7 runs (4 atoms, 8,800 k-points): from 2.6 min (5 steps) to 11 min (6 steps) on 16 vCPUs, summing to 43 min.", "r²SCANh relaxation in a fixed cell for the elastic constants, 6 runs (4 atoms, 9×9×9 k-mesh): from 4.2 min (4 steps) to 19 min (6 steps) on 16 vCPUs, summing to 64 min.", "r²SCAN single point for the elastic constants, 12 runs (4 atoms): from 8 s (9×9×9 k-mesh) to 13 s (756 k-points) on 4 vCPUs (AMD EPYC), summing to 2.2 min.", "r²SCAN single point for the elastic constants, 6 runs (4 atoms, 8,800 k-points): 40 s to 2.2 min each on 16 vCPUs, summing to 6.3 min.", "r²SCANh single point for the elastic constants, 6 runs (4 atoms, 756 k-points): 2.4 to 7.5 min each on 16 vCPUs (Intel Xeon), summing to 24 min.", "Together these used 36 vCPU-hours."]}}